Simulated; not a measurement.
{"subject": "Diffusion of one Zr adatom on θ-TaN(0001), with a full layer of NH in the places of the next N", "series": ["Adatoms on θ-TaN(0001), with a full layer of NH in the places of the next N, in which the adatom changes"], "substrate": "The cell has Ta₄₈H₁₂N₄₈ and one adatom, in 10.15 × 10.15 Å at 120°, and is 26.4 Å high. The slab was cut from the bulk crystal, with 7 atomic layers, and Ta outermost on both sides before its top was covered. The lowest 3 are held at the bulk's places. Its lattice constants are r²SCAN+rVV10's. θ-TaN has the structure of WC, and isn't the usual hexagonal phase, ε. Barrier films are mostly cubic or amorphous. The full, ordered layer is an idealised ending. The clean slab was relaxed in each semilocal method, also from one random shake, which found nothing lower by over 0.02 eV.", "method": {"rev-vdW-DF2": "Plane-wave PAW in the DFT code, with a cutoff of 510 eV (the middle of a smooth one), 3 × 3 k-points centred on Γ, Gaussian smearing of 0.15 eV extrapolated to zero, and a dipole correction. Sites and saddles were run without spin, unless a test of each found a lower magnetic state. Each site and saddle is converged to 0.03 eV/Å on DFT's own forces, and each saddle's DFT curvature along its path is negative or nearly zero, unless a doubt says otherwise. Forces had an SCF tolerance of 1e-6 eV an atom, which is looser than the default. Each energy had the default, and the program's search for lower electronic states. In a magnetic slab that search keeps the order of the slab's moments.", "r²SCAN+rVV10": "Converged in the same way in the same cell, with a cutoff of 510 eV. Its points began at rev-vdW-DF2's, and it had no search of its own for other sites or paths.", "RPBE": "Converged in the same way in the same cell, with a cutoff of 510 eV. Its points began at rev-vdW-DF2's, and it had no search of its own for other sites or paths.", "search": "The learned potential PET-MAD-S v1.6.0 and then PET-OMat-S v1.0.0, corrected to this case's 43 rev-vdW-DF2 points, proposed the structures. From 6 unlike places it found 4 sites and traced 4 paths between sites. Exchange with the surface's atoms isn't covered. Every energy here is DFT's, but which sites a saddle joins, and the stability of each point in other directions, rest on that corrected potential. Two uncorrected potentials also relaxed starts on and between the surface's caps, and gave no new low site.", "left_out": "The energies have no zero-point or thermal part, and no spin–orbit coupling. The cell is neutral, and the surface has no defects but those named."}, "known_errors": ["Against 87 measured barriers on flat faces, mostly of metals, r²SCAN+rVV10's median error is 26% (0.08 eV), more often too high than too low, which misses our mark of 20%. Between cases that share an adatom or a substrate and differ by over 0.1 eV, it has the right order in 169 of 186 pairs, with a mean error of 47% of the mean difference. The measurements have errors too, and those of different laboratories sometimes differ severalfold. Only 9 of them aren't on metals (Ge(001), Si(001), TiO2(110), graphene), and there the median error is 31% (0.09 eV), or 26% in PBEsol.", "Against 26 measured adsorption energies of metal atoms, nearly all on metals, r²SCAN+rVV10's median error is 26% (0.53 eV; always guessing the measured median gives 15%), and it binds too strongly in 21. That misses our mark of 10%.", "A harder search from other starts, begun on another potential, was made for 19 random cases of this sort (4 slower ones, on the less symmetric faces above all, had not ended, and may do worse). It changed 1 of 18 barriers by over 0.03 eV (+0.12 eV), and 3 more had a value in only one of the searches. Rearranged structures are only met by chance, and it met one over 0.1 eV below the usual search's lowest in 4 of those cases. In one its lowest site was 0.1 eV (3%) lower.", "Thicker or wider slabs of this sort weren't tried with an adatom."], "meanings": "An adsorption energy is from the clean slab and the free atom, and is negative where the atom binds. A barrier for hopping is the highest saddle on the lowest route that was found from the adatom's lowest site to a copy of it, less that site's energy. A structure counts as rearranged, and not as a site, if an atom of the slab has left its place, or if the adatom lies over 2 Å below where it would touch the slab from above (by covalent radii). Hydrogen isn't counted in that height, and at a site the hydrogens may have turned, and one may have left its atom, by up to 4.2 Å.", "doubts": ["Some of these results are doubtful; see the notes after them."], "energies_eV": {"barrier for hopping, in the easiest direction": {"rev-vdW-DF2": 1.482, "r²SCAN+rVV10": 1.556, "RPBE": 1.448}, "adsorption energy": {"rev-vdW-DF2": -7.615, "r²SCAN+rVV10": -7.434, "RPBE": -6.806}}, "agreement_between_methods": ["The barrier for hopping spans 0.108 eV among these 3 methods, or 7% of their mean size.", "The adsorption energy spans 0.809 eV among these 3 methods, or 11% of their mean size.", "They agree on the sign of each energy that more than one of them gives."], "rates_per_second": {"about": "At 25, 100, 250 and 400 °C, for crossing one copy of that saddle from the site that its barrier counts from, by transition-state theory with no tunnelling or recrossing. The prefactors haven't been checked against measurements, and an error of 0.1 eV in a barrier changes a rate 49-fold at 25 °C and 5.6-fold at 400 °C.", "hopping, in the easiest direction": {"prefactor": "6.2e12, 7.8e12, 1.1e13, 1.4e13 (assumed to be kT/h, so these rates may be tenfold off or more)", "rev-vdW-DF2": "5.5e-13, 7.5e-8, 5.8e-2, 1.1e2", "r²SCAN+rVV10": "3.1e-14, 7.5e-9, 1.1e-2, 3.1e1", "RPBE": "2.1e-12, 2.2e-7, 1.2e-1, 2.0e2", "fastest_over_slowest": "67, 29, 11, 6.4"}}, "routes_in_rev-vdW-DF2": {"barrier for hopping, in the easiest direction": "Routes of this height span the whole plane. On the corrected potential one of them has 3 moves, of 0.3, 1.4 and 1.4 Å, and advances by (2.5, -1.5) Å."}, "sites_and_saddles_in_rev-vdW-DF2": {"lowest site": {"nearest_neighbours_A": "1 H at 1.96, 1 N at 1.96, 2 N at 2.11, 2 H at 2.60, 2 Ta at 3.00, 1 Ta at 3.15", "height_over_the_clean_slab's_outermost_atom_A": 0.26, "most_displaced_atom_of_the_slab": "H, by 2.53 Å, with its neighbours 1 Zr at 1.96 Å", "adatom's_Bader_charge_e": 2.05, "adatom's_Hirshfeld_moment_muB": 0.0, "change_in_the_work_function_eV": 0.65, "atoms_around_the_adatom_A": "Zr 0.00 0.00 0.00; H -0.14 0.21 1.94; N -0.77 1.33 -1.21; N -0.75 -1.62 -1.12; N 1.78 -0.16 -1.12; H -1.13 -2.30 -0.43; H 2.56 -0.17 -0.44; Ta -1.61 -0.18 -2.53; Ta 0.96 1.30 -2.53; Ta 0.96 -1.66 -2.50; H -3.33 -0.16 -0.25; H 1.81 2.81 -0.25; N -3.30 -0.17 -1.27; N 1.80 2.77 -1.27; H 1.83 -3.16 -0.24; N 1.81 -3.12 -1.26; Ta -1.58 2.74 -2.51"}, "saddle of the hop": {"energy_over_the_lowest_site_eV": 1.482, "nearest_neighbours_A": "1 N at 1.93, 1 H at 1.96, 1 N at 2.11, 1 N at 2.37, 1 H at 2.46, 1 H at 2.57, 1 Ta at 2.75", "height_over_the_clean_slab's_outermost_atom_A": 0.4, "most_displaced_atom_of_the_slab": "H, by 2.72 Å, with its neighbours 1 Zr at 1.96 Å", "adatom's_Bader_charge_e": 2.0, "adatom's_Hirshfeld_moment_muB": 0.0, "change_in_the_work_function_eV": 0.13, "adatom's_rough_share_of_the_motion_along_the_path": 0.42, "atoms_around_the_adatom_A": "Zr 0.00 0.00 0.00; N 0.44 -1.28 -1.37; H -1.17 -0.28 1.54; N 0.49 1.64 -1.24; N -1.98 0.20 -1.29; H -2.42 0.24 -0.36; H 0.12 2.47 -0.71; Ta -0.37 0.24 -2.72; H 3.21 0.25 -0.37; N 3.03 0.22 -1.37; H -2.06 -2.75 -0.40; Ta 2.17 -1.23 -2.64; N -2.06 -2.73 -1.42; Ta 2.18 1.68 -2.64; Ta -0.36 -2.71 -2.67; H -2.11 3.21 -0.39; N -2.05 3.16 -1.41; H 3.04 -2.72 -0.39; Ta -2.89 -1.25 -2.65; Ta -0.37 3.16 -2.68"}, "other site 1": {"energy_over_the_lowest_site_eV": 1.358, "nearest_neighbours_A": "1 N at 1.93, 1 H at 1.97, 2 N at 2.17, 2 H at 2.62, 1 Ta at 2.78", "height_over_the_clean_slab's_outermost_atom_A": 0.43, "most_displaced_atom_of_the_slab": "H, by 2.54 Å, with its neighbours 1 Zr at 1.97 Å", "adatom's_Bader_charge_e": 2.1, "adatom's_Hirshfeld_moment_muB": 0.0, "change_in_the_work_function_eV": 0.64, "atoms_around_the_adatom_A": "Zr 0.00 0.00 0.00; N 0.67 -1.17 -1.38; H 0.21 -0.36 1.92; N -1.77 0.19 -1.23; N 0.72 1.63 -1.23; H -2.38 0.86 -0.69; H 0.45 2.49 -0.69; Ta -0.18 0.31 -2.75; H -1.90 -2.73 -0.42; H 3.32 0.28 -0.42; N -1.86 -2.68 -1.44; N 3.25 0.27 -1.44; Ta -0.16 -2.64 -2.68; Ta 2.37 -1.18 -2.68; H -1.91 3.30 -0.41; N -1.85 3.20 -1.43; Ta -2.69 -1.19 -2.67; Ta 2.38 1.73 -2.67; H 0.67 -4.09 -0.42; H 3.21 -2.63 -0.42; Ta -2.69 1.75 -2.70; Ta -0.17 3.21 -2.69"}}, "clean_surface": {"work_function_eV": {"rev-vdW-DF2": 3.18, "r²SCAN+rVV10": 2.89, "RPBE": 2.87}, "top_layer's_d_band_centre_from_the_Fermi_level_eV": {"rev-vdW-DF2": {"Ta": 2.07}}, "largest_Hirshfeld_moment_of_an_atom_muB": {"rev-vdW-DF2": 0.0, "r²SCAN+rVV10": 0.32, "RPBE": 0.0}}, "free_atom": {"moment_muB": {"rev-vdW-DF2": 2.0, "r²SCAN+rVV10": 4.0, "RPBE": 2.0}, "note": "Each is that method's lowest state, while the real atom has 2 unpaired electrons (by ASE's table)."}, "notes_on_the_results": {"doubts": ["At the lowest site one N–H bond has gone from 1.02 to 3.41 Å, with that H 1.96 Å from the adatom. So the adsorption energy includes a partial or whole reaction with the surface, and a hop may break and remake such bonds. Routes on which the atom carries that H away weren't counted, and may be far easier.", "For the clean slab, the program warned in r²SCAN+rVV10 that a lower magnetic order may exist.", "For the saddle of the hop, the program warned in r²SCAN+rVV10 that it couldn't confirm the electronic state as the lowest.", "The clean slab is magnetic in r²SCAN+rVV10 (up to 0.32 μB on an atom), but not in rev-vdW-DF2 and RPBE. That magnetism may be an error of the functional, which its values then carry."]}, "run_times": ["r²SCAN+rVV10 relaxation of a clean slab (108 atoms): 7,607 s on 16 vCPUs (AMD EPYC).", "rev-vdW-DF2 relaxation of a clean slab, 2 runs (108 atoms): 105 to 492 s each on 16 vCPUs (AMD EPYC).", "search for sites and paths on the learned potential PET-MAD-S v1.6.0 (109 atoms): 242 s on 8 vCPUs (AMD EPYC).", "rev-vdW-DF2 single points that steer the search in the DFT code, 8 runs (109 atoms): 65 to 667 s each on 16 vCPUs (AMD EPYC, AMD EPYC 9755, Intel Xeon).", "search for sites and paths on the learned potential PET-OMat-S v1.0.0, corrected to the DFT points so far, 5 runs (109 atoms): 201 to 737 s each on 8 vCPUs (AMD EPYC, Intel Xeon).", "rev-vdW-DF2 points that settle a minimum, and its search for lower states, in the DFT code, 2 runs (109 atoms): 693 to 696 s each on 16 vCPUs (Intel Xeon).", "rev-vdW-DF2 points that settle a saddle, and its search for lower states, in the DFT code, 4 runs (109 atoms): 812 to 2,156 s each on 16 vCPUs (Intel Xeon).", "search for sites between the caps, on the learned potential PET-MAD-S v1.6.0 (109 atoms): 97 s on 16 vCPUs (Intel Xeon).", "search for sites between the caps, on the learned potential PET-OMat-S v1.0.0 (109 atoms): 68 s on 16 vCPUs (AMD EPYC).", "rev-vdW-DF2 single point of a clean slab, with the search for lower states, in the DFT code (108 atoms): 520 s on 16 vCPUs (AMD EPYC).", "rev-vdW-DF2 states of a free atom in the DFT code (1 atoms): 83 s on 8 vCPUs (AMD EPYC).", "r²SCAN+rVV10 single point of a clean slab, with the search for lower states, in the DFT code (108 atoms): 3,255 s on 16 vCPUs (AMD EPYC).", "r²SCAN+rVV10 states of a free atom in the DFT code (1 atoms): 112 s on 8 vCPUs (AMD EPYC).", "r²SCAN+rVV10 points that settle a minimum, and its search for lower states, in the DFT code (109 atoms): 2,973 s on 32 vCPUs (Intel Xeon).", "r²SCAN+rVV10 points that settle a saddle, and its search for lower states, in the DFT code (109 atoms): 3,669 s on 32 vCPUs (Intel Xeon).", "RPBE relaxation of a clean slab, 2 runs (108 atoms): 105 to 1,161 s each on 16 vCPUs (AMD EPYC).", "RPBE single point of a clean slab, with the search for lower states, in the DFT code (108 atoms): 1,010 s on 16 vCPUs (AMD EPYC).", "RPBE states of a free atom in the DFT code (1 atoms): 33 s on 8 vCPUs (AMD EPYC).", "RPBE points that settle a minimum, and its search for lower states, in the DFT code (109 atoms): 669 s on 16 vCPUs (AMD EPYC).", "RPBE points that settle a saddle, and its search for lower states, in the DFT code (109 atoms): 1,392 s on 16 vCPUs (Intel Xeon)."]}